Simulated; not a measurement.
{"film": "Rh", "face": "Rh(111)", "precursor": "Rh(cod)Cp", "co_reactants": ["NH3", "H2"], "abbreviations": {"cod": "1,5-cyclooctadiene, C8H12", "CpH": "cyclopentadiene, C5H6", "Cp": "cyclopentadienyl, C5H5"}, "about": "A calculated cycle of thermal atomic layer deposition (ALD), in growth on one face of the film itself, so it says nothing of nucleation on another material. Its values are calculated, and use a measurement only where they say so. The precursor and the process may never have been tried, and volatility wasn't calculated. * marks an adsorbed species, (g) a gas and (s) a solid. Formulas show which atoms are joined, and no multiple bonds.", "caveat": "In rev-vdW-DF2's tests of this slab with Cl, CO and an adatom, a finer k-mesh than the energies' moved an energy of adsorption by up to 0.01 eV (0.6%), a wider cell (where the site was the same) by 0.04 eV (2.1%), and more held layers by 0.06 eV (3.0%), where the percentages are of those energies' mean size. The clean slab has no moment in rev-vdW-DF2, but r²SCAN+rVV10 has a magnetic state that is 3 meV an atom lower, which isn't used.", "series": ["Thermal ALD on Rh(111) with NH3 and then H2, in which the metal's precursor changes", "Thermal ALD on Rh(111) from Rh(cod)Cp, in which the co-reactant changes", "Thermal ALD from Rh(cod)Cp and NH3 and then H2, in which the film or its face changes"], "conditions": "Rh(cod)Cp at 10 Pa for 2 s, then NH3 at 100 Pa for 10 s, then H2 at 100 Pa for 10 s, each followed by 5 s in vacuum.", "method": {"slab": "The slab was cut from the crystal at rev-vdW-DF2's lattice (a = 3.811 Å), and is 6.6 Å thick, with its lowest 50% of atoms held.", "dft": "Plane-wave PAW DFT in our DFT code. Each adsorbed fragment and each step was calculated alone on a slab about 11 to 14 Å wide. Learned potentials proposed poses and paths, and rev-vdW-DF2 gave the structures and the adsorbates' harmonic vibrations. r²SCAN+rVV10, optB88-vdW and RPBE are single points on those. optB88-vdW is close kin to rev-vdW-DF2, so their agreement shows little. RPBE has no dispersion, and can leave a molecule unbound on those structures, which acts as a false barrier to its landing, so its kinetics means little for bulky precursors.", "network": "The steps were listed by rule: the loss of each ligand, the scissions of small fragments, chosen transfers of H and of ligands, and the ways to volatile products. A step outside that list may be faster. A metal complex or silane that any of our cycles doses is taken only in the pose in which it lands, even where a step makes it on the face. Some have a form that is lower by 0.2 to about 2 eV, so such a step can be far too slow. A larger ligand breaks down only by the one or two routes that a rough search with the learned potential PET-MAD found easiest, and takes H in one order. That choice matters: for one Ru precursor, adding other cycles' carbon fragments cut the growth 7 to 600 times, and the precursor's own deposition thousands of times.", "rates": "Harmonic transition-state theory, on the adsorbates' own modes less a saddle's lowest, with those under 50 cm⁻¹ raised to that, and ideal gases with their full entropy. There's no tunnelling, and equivalent paths count once. Diffusion and a molecule's landing in its adsorbed state are assumed to have no barrier. An atom joins or leaves a solid, with no barrier, as a bare adatom. On a flat face a lone one usually lies well above the solid, so the last ligand may leave more easily at a real step or island. A metal atom can also do so with one of the face's O, as at a kink, and in a further run with one halogen. Either can give etching, which may or may not be real. Where DFT's layers of a compound film's own elements, or of Al or Zn, gather into islands, atoms also pass straight between those and the solids, which can speed etching as well as growth, though a step's values are a lone adatom's. Other atoms first have to leave theirs.", "simulation": "Our own mean-field rate equations, with 15 sites a nm² and nothing fitted to measurements, ran from the clean face for up to 100 cycles. Residues can go on building up for thousands, so even a growth that isn't marked as still changing may later fall, or stop. By-products never return, one with a metal, Si or B but no C or H leaves no faster than its vapour pressure in that functional allows (where it isn't also a reactant, and the calculated solids and 100 Pa of O2 can make it up; RPBE's is often many powers of ten above the others', and can give false etching), and the face keeps its structure. In a cycle, residues stay on top and block the face, and a solid that their chemical potentials favour is only noted. The precursor was also run by itself, on the steps that all its cycles on this face share, and once more with its metal's carbides, nitrides, oxides and phosphides free to grow and one atomic layer of the film within reach. Any carbon of its own can also become graphite, with no barrier, in a third such run, and in no other. In those three its own O, and its N except on a nitride, are crowded as its other fragments are. No other solid has a surface of its own, so the model can miss the growth of an oxide that ends a real window. The cycles ended sooner only where they repeated exactly, or were very slow to integrate. Any others are marked as still changing if their deposit varied by over 5% plus 0.005 atoms a nm² in the last 30, unless they swing. A swing's mean can depend on the time steps. Bare foreign adatoms that are under 1e-20 a site name no solid, unless the face also holds islands of them, or bare carbon chains.", "crowding": "A fragment's binding weakens as in DFT's layers of it, or of one with the same two or more atoms other than H, and steeply beyond the densest, which a small cell can make too sharp for a large ligand. Any other, and NH3, is raised by the layer's spreading pressure times its van der Waals footprint, and if it's volatile by at most its binding. Any attraction in DFT's layers is left out, unless single atoms gather into islands. A gas with a calculated vapour pressure counts as volatile above 1e-4 Pa, a sharp switch that can itself start or stop the growth. Only this cycle's own layers lend their curves, so another cycle on this face may crowd the same fragment differently. A molecule that may lie on top of the layer takes almost no room, so one that evaporates slowly can pile up past a layer. A metal complex's saddle is raised as its reactants are, and any other by the mean of its two sides. There are no hydrogen bonds between unlike species, so NH3 and H2O are hindered too much. In 5678 of our rev-vdW-DF2 calculations of a fragment or a saddle in a layer of another, made after this rule was chosen, the mean rise was 0.52 eV, and 0.80 eV by this rule, whose mean error was 0.50 eV (77% of the rises' mean size). 40% of those layers were of O, CO, Cl or F, and 75% on pure metals. A full layer can jam, since a step's products need their whole size in it, which can give a false lack of growth. Growth can be very sensitive to those sizes: making one residue 7% smaller cut one cycle's a hundredfold, and giving fragments that differ only in H their own sizes, in place of one, moved some onsets by over 200 K, in several functionals alike. The model also assumes that H crowds only H, that bare metal atoms crowd only each other, that a co-reactant's own O, N, halogen, Si, B, Al or Zn species crowd only each other (but for O beside a halide or oxide precursor), and that all the rest crowd each other. In DFT's layers those groups do crowd each other. The assumption stands in for a real layer's defects and for reactions on top of it, so the groups' amounts can add up to more than a real face holds. One further run has a single group. Where a layer was calculated in two cells, and its lone fragment binds more strongly in the wider one than in the narrower, that gain counts as part of the crowding here, also for the fragments that take its curve, and so isn't in the printed steps."}, "checks_against_measurements": ["This model missed our pass mark against published processes (70% of each outcome right, and temperatures within 50 K, better than guessing their median and 75% in order). So did an earlier version, whose cases guided its changes. It ran at its own doses, on flat faces, and is fitted to no case, but wasn't built blind to any. Growth counted, self-limited or not, at any temperature that the paper tried, unless one foreign solid stayed favoured. The figures are rev-vdW-DF2's. Its new cases are too few for a pass. Of 6 processes that grew the metal, it grew it in 3, but all of those are just old cases with one more dose. In 6 that grew an oxide or a nitride, it grew no metal, but nothing else either. For 7 precursors, its temperatures of decomposition were a mean 219 K from the published ones (42% of the absolute temperature; +162 K with its sign), or 120 K (23%; +40 K) if their carbon can become graphite, against 85 K for guessing their median. Many of the published ones are only upper bounds, and one is disputed. On the old cases, which are no test of the changes, it grew the metal in 19 of the 24 that did (RPBE in 4, and rev-vdW-DF2 in 2 if every adsorbate crowds every other), and wrongly in 3 of the 11 that didn't. It was off by 78 K (16%; +58 K) in 18 lowest reported temperatures of growth, against 47 K for guessing, and by 267 K (50%; +255 K) in 8 of decomposition, or 126 K (24%; +37 K) with graphite, against 86 K. Temperatures outside 50 to 650 °C count as those ends, and without graphite 9 of the 15 precursors didn't decompose below 650 °C. Most of the processes that grew the metal burn the ligands of Ru, Rh or Ir, and none confirms the model's growth from a chloride, or of a silicide or an aluminide.", "Against the tabulated enthalpies of 26 whole reactions of 12 precursors (halides, carbonyls and RuO₄), for each molecule of precursor, the mean absolute error was 1.57 eV (47% of the mean size) in rev-vdW-DF2, 1.59 (47%) in r²SCAN+rVV10, 1.94 (57%) in optB88-vdW and 1.76 (52%) in RPBE. Every one was too far uphill in every method, so the methods' spread doesn't show this error. VASP repeated three of them in all but RPBE, and was a further 0.05 to 0.36 eV uphill (2% to 13% of the error). In rev-vdW-DF2, 93 differences between them of over 0.3 eV (5.1 on average) were 15% off, and 95% had the right sign. So rev-vdW-DF2 missed our pass mark (0.5 eV and 15%). For 3 that burn two precursors' ligands, the mean absolute error was 5.53 eV (8.9% of the mean size) in rev-vdW-DF2, 4.46 (7.1%) in r²SCAN+rVV10, 5.67 (9.1%) in optB88-vdW and 4.88 (7.8%) in RPBE. So rev-vdW-DF2 missed our pass mark (the same).", "Against 15 barriers of small molecules on Ru, Rh, Ir and NiAl, derived from measurements (three are those of functionals that match molecular beams, one of them RPBE), the mean absolute error was 0.41 eV (46% of the mean size) in rev-vdW-DF2, 0.50 (55%) in r²SCAN+rVV10, 0.35 (39%) in optB88-vdW and 0.16 (18%) in RPBE. On average rev-vdW-DF2 put the 7 from the gas 0.56 eV (77%) too low, the 5 splittings on the surface 0.29 eV (31%) too low and the 3 recombinations 0.28 eV (22%) too high. In rev-vdW-DF2, 29 differences between them of over 0.2 eV (0.87 on average) were 58% off, and 86% had the right sign. So rev-vdW-DF2 missed our pass mark (0.2 eV and 25%, with differences under 50% off and 85% right in sign). RPBE met it. Trends between faces are barely tested. No measured case had a halogen, a precursor or a large ligand, or was on Mo or a silicide.", "Against 9 binding energies of H, O and small molecules on Ru, Rh and Ir, derived from measurements, the mean absolute error was 0.33 eV (29% of the mean size) in rev-vdW-DF2, 0.49 (43%) in r²SCAN+rVV10, 0.33 (29%) in optB88-vdW and 0.29 (25%) in RPBE. In rev-vdW-DF2, all of them were too strong. RPBE's error is mostly that of NH₃ and two alkanes, which it binds too weakly or not at all. In rev-vdW-DF2, 7 differences between them of over 0.2 eV (0.61 on average) were 25% off, and 100% had the right sign. So rev-vdW-DF2 missed our pass mark (0.2 eV and 25%, with differences under 50% off and 85% right in sign). Trends between faces are barely tested. No measured case had a halogen, a precursor or a large ligand, or was on Mo or a compound."], "this_network": {"fragments": 76, "steps": {"with a saddle": 101, "with an estimated top": 3}, "layers": 14}, "how_steps_are_given": "Each functional's list is the reaction energy and the barrier (electronic, in eV), and log10 of the rate constant per second at 200, 300 and 400 °C. All are for the bare face, and count from reactants that lie apart, so crowding changes them. A rate is the constant times each reactant's coverage, and a landing's is for one site at its dose's pressure. The bonds and the prefactor are rev-vdW-DF2's, and the prefactor goes with the electronic barrier at 300 °C. The lists of fastest steps rank only scissions, chosen transfers and desorption, and not additions or most other reverse steps, which may be faster.", "cycle": {"simulation": "rev-vdW-DF2's at 350 °C", "outcome": "self-limited growth", "its last cycle's balance for each Rh atom, to two figures, without traces but with side reactions, which an endless supply of gas can make huge": "Rh(cod)Cp(g) + 15 H2(g) + 1.1 NH3(g) → Rh(s) + 0.28 C2H4(g) + 0.11 HCN(g) + 0.5 N2(g) + 12 CH4(g)", "route": "One closed route along that cycle's net flows, for one unit of Rh. Others run beside it, so its net reaction needn't be the balance. On balance this route takes up no NH3.", "net": {"reaction": "Rh(cod)Cp(g) + 35/2 H2(g) → Rh(s) + 13 CH4(g)", "electronic energy, and free energy at 200, 300 and 400 °C with each gas at 1 bar, in eV": {"rev-vdW-DF2": [-13.93, -9.24, -8.79, -8.28], "r²SCAN+rVV10": [-15.61, -10.92, -10.47, -9.96], "optB88-vdW": [-13.93, -9.23, -8.78, -8.27], "RPBE": [-15.84, -11.15, -10.7, -10.18]}, "agreement": "The functionals agree on the sign at 300 °C, where they differ by up to 1.92 eV, or 20% of its mean size.", "by_other_methods": {"about": "Enthalpy at 298 K, partly from measurement. The gases and the solid's free atoms are in each method, in Gaussians, with rev-vdW-DF2's vibrations. The atoms condense by their elements' measured enthalpies of sublimation (CRC Handbook, 2000), and a compound forms from its elements in rev-vdW-DF2. It has no spin–orbit coupling, whose lowering of a heavy atom would put deposition further downhill. No rate or simulation uses it. Against the tabulated enthalpies of 12 reductions of gaseous halides and oxides by H₂, the mean absolute error was 0.46 eV (20% of the mean size) in ωB97M-V, 0.55 (23%) in ωB97M(2) and 0.35 (15%) in CCSD(T). So ωB97M-V missed our pass mark (0.5 eV and 15%). On the 26 reactions by which the slabs' methods were checked, the mean absolute error was 0.72 eV (21% of the mean size) in ωB97M-V, 0.85 (25%) in ωB97M(2) and 0.32 (9.4%) in CCSD(T). On the 3 that burn ligands, the mean absolute error was 1.68 eV (2.7% of the mean size) in ωB97M-V, 1.68 (2.7%) in ωB97M(2) and 0.32 (2.1%) in CCSD(T) (on the 1 that gave a value). No scored case had Rh or Ir.", "enthalpy_at_25_°C_eV": {"CCSD(T)": -12.31, "ωB97M-V": -13.26, "ωB97M(2)": -12.5}}}, "doses": [{"dose": "Rh(cod)Cp", "sum": "Rh(cod)Cp(g) → Rh(s) + CCHCHCHC* + 2 CCHCHC* + 5 H2(g)", "steps": [{"step": "Rh(cod)Cp(g) → Rh(cod)(Cp)*", "rev-vdW-DF2": [-1.54, 0.0, 3.7, 3.6, 3.6], "r²SCAN+rVV10": [-1.93, 0.0, 3.7, 3.6, 3.6], "optB88-vdW": [-1.51, 0.0, 3.7, 3.6, 3.6], "RPBE": [0.18, 0.18, -3.3, -2.9, -2.5]}, {"step": "Rh(cod)(Cp)* → Rh(cyclo[CCHCHCHCH])(cod)* + H*", "rev-vdW-DF2": [-1.94, 0.51, 8.7, 9.4, 10.0], "r²SCAN+rVV10": [-2.09, 0.53, 8.5, 9.3, 9.8], "optB88-vdW": [-1.91, 0.46, 9.2, 9.8, 10.3], "RPBE": [-1.05, 0.65, 7.2, 8.2, 8.9], "bonds_at_the_saddle": "C–H 1.43 Å", "log10_prefactor": 13.9}, {"step": "Rh(cyclo[CCHCHCHCH])(cod)* → Rh(cod)* + cyclo[CCHCHCHCH]*", "rev-vdW-DF2": [0.57, 0.72, 5.7, 7.0, 7.9], "r²SCAN+rVV10": [0.56, 0.74, 5.5, 6.8, 7.8], "optB88-vdW": [0.55, 0.67, 6.2, 7.4, 8.3], "RPBE": [0.36, 0.54, 7.6, 8.6, 9.2], "bonds_at_the_saddle": "Rh–C 3.29 Å", "log10_prefactor": 13.3}, {"step": "Rh(cod)* → Rh(cyclo[CH2CH2CHCHCH2CHCHCH])* + H*", "rev-vdW-DF2": [0.12, 0.98, 3.3, 4.9, 6.0], "r²SCAN+rVV10": [0.09, 0.9, 4.1, 5.5, 6.6], "optB88-vdW": [0.18, 1.06, 2.4, 4.2, 5.4], "RPBE": [0.2, 1.36, -0.8, 1.5, 3.2], "bonds_at_the_saddle": "C–H 1.18 Å", "log10_prefactor": 13.5}, {"step": "Rh(cyclo[CH2CH2CHCHCH2CHCHCH])* → Rh* + cyclo[CH2CH2CHCHCH2CHCHCH]*", "note": "Its top is the highest of several saddles.", "rev-vdW-DF2": [0.19, 1.14, 1.4, 3.3, 4.5], "r²SCAN+rVV10": [-0.02, 1.01, 2.8, 4.4, 5.5], "optB88-vdW": [0.3, 1.21, 0.6, 2.6, 4.0], "RPBE": [1.02, 1.96, -7.3, -4.0, -1.6], "bonds_at_the_saddle": "Rh–C 2.02 Å", "log10_prefactor": 13.3}, {"step": "cyclo[CH2CH2CHCHCH2CHCHCH]* → cyclo[CH2CHCHCHCH2CHCHCH]* + H*", "rev-vdW-DF2": [-0.43, 0.4, 9.9, 10.5, 10.9], "r²SCAN+rVV10": [-0.5, 0.38, 10.1, 10.6, 11.0], "optB88-vdW": [-0.34, 0.5, 8.9, 9.6, 10.2], "RPBE": [-0.25, 0.55, 8.4, 9.2, 9.8], "bonds_at_the_saddle": "C–H 1.48 Å", "log10_prefactor": 14.0}, {"step": "cyclo[CH2CHCHCHCH2CHCHCH]* → cyclo[CCHCH2CHCHCHCH2CH]* + H*", "rev-vdW-DF2": [0.06, 0.55, 8.6, 9.4, 10.0], "r²SCAN+rVV10": [0.03, 0.55, 8.5, 9.3, 9.9], "optB88-vdW": [0.13, 0.62, 7.8, 8.7, 9.4], "RPBE": [0.11, 0.61, 7.9, 8.8, 9.5], "bonds_at_the_saddle": "C–H 1.62 Å", "log10_prefactor": 14.2}, {"step": "cyclo[CCHCH2CHCHCHCH2CH]* → cyclo[CCCH2CHCHCHCH2CH]* + H*", "rev-vdW-DF2": [-0.12, 0.45, 9.4, 10.1, 10.5], "r²SCAN+rVV10": [-0.14, 0.46, 9.3, 10.0, 10.4], "optB88-vdW": [-0.06, 0.51, 8.8, 9.5, 10.1], "RPBE": [-0.08, 0.5, 8.9, 9.6, 10.1], "bonds_at_the_saddle": "C–H 1.57 Å", "log10_prefactor": 14.0}, {"step": "cyclo[CCCH2CHCHCHCH2CH]* → cyclo[CCCH2CHCHCCH2CH]* + H*", "rev-vdW-DF2": [-0.08, 0.58, 8.2, 9.0, 9.6], "r²SCAN+rVV10": [-0.11, 0.59, 8.0, 8.9, 9.5], "optB88-vdW": [0.08, 0.73, 6.6, 7.7, 8.5], "RPBE": [0.13, 0.79, 6.0, 7.2, 8.1], "bonds_at_the_saddle": "C–H 1.52 Å", "log10_prefactor": 14.1}, {"step": "cyclo[CCCH2CHCHCCH2CH]* → cyclo[CCCH2CHCHCCHCH]* + H*", "rev-vdW-DF2": [-0.29, 0.53, 9.0, 9.7, 10.3], "r²SCAN+rVV10": [-0.36, 0.49, 9.4, 10.1, 10.6], "optB88-vdW": [-0.18, 0.66, 7.6, 8.6, 9.3], "RPBE": [-0.19, 0.64, 7.9, 8.8, 9.5], "bonds_at_the_saddle": "C–H 1.49 Å", "log10_prefactor": 14.4}, {"step": "cyclo[CCCH2CHCHCCHCH]* → cyclo[CCCHCHCCHCHCH]* + H*", "rev-vdW-DF2": [-0.32, 0.69, 7.0, 8.1, 8.8], "r²SCAN+rVV10": [-0.42, 0.64, 7.4, 8.4, 9.2], "optB88-vdW": [-0.28, 0.76, 6.1, 7.4, 8.3], "RPBE": [-0.28, 0.75, 6.2, 7.5, 8.3], "bonds_at_the_saddle": "C–H 1.48 Å", "log10_prefactor": 14.1}, {"step": "cyclo[CCCHCHCCHCHCH]* → CCHCHCHCCHCHC*", "rev-vdW-DF2": [-0.56, 0.98, 3.1, 4.8, 6.1], "r²SCAN+rVV10": [-0.74, 0.96, 3.2, 4.9, 6.2], "optB88-vdW": [-0.52, 1.02, 2.5, 4.4, 5.7], "RPBE": [-0.53, 1.0, 2.8, 4.6, 5.9], "bonds_at_the_saddle": "C–C 1.95 Å", "log10_prefactor": 13.4}, {"step": "CCHCHCHCCHCHC* → CHCHCHC* + CCHCHC*", "rev-vdW-DF2": [0.26, 1.37, -0.4, 2.1, 3.9], "r²SCAN+rVV10": [0.2, 1.45, -1.3, 1.3, 3.2], "optB88-vdW": [0.35, 1.34, -0.1, 2.3, 4.1], "RPBE": [0.24, 1.23, 1.1, 3.3, 4.9], "bonds_at_the_saddle": "C–C 1.98 Å", "log10_prefactor": 14.1}, {"step": "cyclo[CCHCHCHCH]* → CHCHCHCHC*", "rev-vdW-DF2": [-0.57, 0.85, 4.3, 5.8, 6.9], "r²SCAN+rVV10": [-0.67, 0.87, 4.1, 5.6, 6.7], "optB88-vdW": [-0.51, 0.9, 3.8, 5.4, 6.5], "RPBE": [-0.5, 0.89, 3.9, 5.4, 6.6], "bonds_at_the_saddle": "C–C 1.98 Å", "log10_prefactor": 13.3}, {"step": "CHCHCHCHC* → CCHCHCHC* + H*", "rev-vdW-DF2": [-0.23, 0.39, 10.6, 11.1, 11.6], "r²SCAN+rVV10": [-0.3, 0.35, 11.0, 11.5, 11.9], "optB88-vdW": [-0.21, 0.42, 10.2, 10.8, 11.3], "RPBE": [-0.27, 0.37, 10.8, 11.3, 11.7], "bonds_at_the_saddle": "C–H 1.50 Å", "log10_prefactor": 14.5}, {"step": "CHCHCHC* → CCHCHC* + H*", "rev-vdW-DF2": [-0.25, 0.33, 10.8, 11.2, 11.5], "r²SCAN+rVV10": [-0.31, 0.3, 11.0, 11.4, 11.7], "optB88-vdW": [-0.21, 0.38, 10.2, 10.7, 11.1], "RPBE": [-0.23, 0.36, 10.4, 10.9, 11.3], "bonds_at_the_saddle": "C–H 1.57 Å", "log10_prefactor": 14.1}, {"step": "2 H* → H2*, with no saddle by assumption", "times": "5", "note": "Many starts of H2* fell apart as they relaxed on the learned potential PET-MAD, so the simulation lets it split and rejoin with no saddle, beside any path that has one. DFT didn't test that.", "reaction_energy_eV": {"rev-vdW-DF2": 0.57, "r²SCAN+rVV10": 0.62, "optB88-vdW": 0.53, "RPBE": 0.53}}, {"step": "H2* → H2(g)", "times": "5", "rev-vdW-DF2": [9.4, 10.2, 10.7], "r²SCAN+rVV10": [0.65, 0.65, 7.4, 8.6, 9.3], "optB88-vdW": [0.39, 0.39, 10.3, 10.9, 11.3], "RPBE": [0.22, 0.22, 12.0, 12.3, 12.6], "log10_prefactor": 14.3}, {"step": "Rh* → Rh(s)", "reaction_energy_eV": {"rev-vdW-DF2": -1.55, "r²SCAN+rVV10": -1.62, "optB88-vdW": -1.47, "RPBE": -1.36}}]}, {"dose": "H2", "sum": "CCHCHCHC* + 2 CCHCHC* + 45/2 H2(g) → 13 CH4(g)", "steps": [{"step": "H2(g) → H2*", "times": "45/2", "rev-vdW-DF2": [0.0, 5.8, 5.7, 5.7], "r²SCAN+rVV10": [-0.65, 0.0, 5.8, 5.7, 5.7], "optB88-vdW": [-0.39, 0.0, 5.8, 5.7, 5.7], "RPBE": [-0.22, 0.0, 5.8, 5.7, 5.7]}, {"step": "H2* → 2 H*", "times": "45/2", "rev-vdW-DF2": [-0.57, 0.02, 13.0, 13.1, 13.1], "r²SCAN+rVV10": [-0.62, 0.01, 13.0, 13.1, 13.1], "optB88-vdW": [-0.53, 0.04, 13.0, 13.1, 13.1], "RPBE": [-0.53, 0.03, 13.0, 13.1, 13.1], "bonds_at_the_saddle": "H–H 1.17 Å", "log10_prefactor": 13.3}, {"step": "CCHCHCHC* + H* → CHCHCHCHC*", "rev-vdW-DF2": [0.23, 0.62, 6.4, 7.6, 8.4], "r²SCAN+rVV10": [0.3, 0.65, 6.1, 7.3, 8.2], "optB88-vdW": [0.21, 0.63, 6.3, 7.5, 8.3], "RPBE": [0.27, 0.64, 6.2, 7.4, 8.3], "bonds_at_the_saddle": "C–H 1.50 Å", "log10_prefactor": 13.0}, {"step": "CHCHCHCHC* → CHCHCHC* + CH*", "rev-vdW-DF2": [0.06, 1.15, 1.6, 3.7, 5.1], "r²SCAN+rVV10": [-0.03, 1.19, 1.2, 3.3, 4.8], "optB88-vdW": [0.15, 1.14, 1.7, 3.7, 5.2], "RPBE": [0.12, 1.09, 2.3, 4.2, 5.6], "bonds_at_the_saddle": "C–C 1.96 Å", "log10_prefactor": 13.8}, {"step": "CCHCHC* + H* → CHCHCHC*", "times": "2", "rev-vdW-DF2": [0.25, 0.58, 7.1, 8.2, 9.0], "r²SCAN+rVV10": [0.31, 0.62, 6.7, 7.8, 8.7], "optB88-vdW": [0.21, 0.58, 7.0, 8.1, 8.9], "RPBE": [0.23, 0.59, 7.0, 8.1, 8.9], "bonds_at_the_saddle": "C–H 1.57 Å", "log10_prefactor": 13.3}, {"step": "CHCHCHC* → CHCHC* + CH*", "times": "3", "rev-vdW-DF2": [0.0, 0.92, 3.6, 5.3, 6.4], "r²SCAN+rVV10": [-0.09, 0.96, 3.2, 4.9, 6.1], "optB88-vdW": [0.0, 0.94, 3.4, 5.1, 6.3], "RPBE": [-0.01, 0.94, 3.5, 5.1, 6.3], "bonds_at_the_saddle": "C–C 1.94 Å", "log10_prefactor": 13.4}, {"step": "CHCHC* → CHC* + CH*", "times": "3", "rev-vdW-DF2": [-0.07, 1.14, 2.0, 4.1, 5.5], "r²SCAN+rVV10": [-0.16, 1.19, 1.5, 3.6, 5.1], "optB88-vdW": [0.0, 1.17, 1.7, 3.8, 5.2], "RPBE": [-0.01, 1.18, 1.6, 3.7, 5.2], "bonds_at_the_saddle": "C–C 2.00 Å", "log10_prefactor": 14.1}, {"step": "CHC* + H* → C2H2*", "times": "3", "rev-vdW-DF2": [-0.27, 0.7, 6.0, 7.3, 8.3], "r²SCAN+rVV10": [-0.17, 0.75, 5.4, 6.8, 7.8], "optB88-vdW": [-0.4, 0.7, 6.0, 7.3, 8.3], "RPBE": [-0.39, 0.7, 6.0, 7.3, 8.2], "bonds_at_the_saddle": "C–H 1.61 Å", "log10_prefactor": 13.5}, {"step": "C2H2* → 2 CH*", "times": "3", "rev-vdW-DF2": [-0.46, 0.68, 6.0, 7.1, 8.0], "r²SCAN+rVV10": [-0.57, 0.65, 6.3, 7.4, 8.2], "optB88-vdW": [-0.4, 0.73, 5.4, 6.7, 7.6], "RPBE": [-0.4, 0.72, 5.5, 6.8, 7.7], "bonds_at_the_saddle": "C–C 2.31 Å", "log10_prefactor": 13.1}, {"step": "CH* + H* → CH2*", "times": "13", "rev-vdW-DF2": [0.59, 0.64, 6.3, 7.5, 8.4], "r²SCAN+rVV10": [0.65, 0.69, 5.7, 7.1, 8.0], "optB88-vdW": [0.56, 0.64, 6.3, 7.6, 8.4], "RPBE": [0.55, 0.62, 6.6, 7.8, 8.6], "bonds_at_the_saddle": "C–H 1.44 Å", "log10_prefactor": 13.2}, {"step": "CH2* + H* → CH3*", "times": "13", "rev-vdW-DF2": [0.18, 0.59, 6.7, 7.9, 8.7], "r²SCAN+rVV10": [0.23, 0.64, 6.1, 7.4, 8.3], "optB88-vdW": [0.12, 0.58, 6.8, 7.9, 8.8], "RPBE": [0.14, 0.58, 6.8, 7.9, 8.8], "bonds_at_the_saddle": "C–H 1.58 Å", "log10_prefactor": 13.1}, {"step": "CH3* + H* → CH4*", "times": "13", "rev-vdW-DF2": [0.05, 0.67, 6.7, 8.0, 9.0], "r²SCAN+rVV10": [0.22, 0.79, 5.3, 6.9, 8.1], "optB88-vdW": [-0.15, 0.57, 7.7, 8.9, 9.8], "RPBE": [0.44, 9.0, 10.0, 10.7], "bonds_at_the_saddle": "C–H 1.55 Å", "log10_prefactor": 13.9}, {"step": "CH4* → CH4(g)", "times": "13", "rev-vdW-DF2": [0.14, 0.14, 11.2, 11.3, 11.3], "r²SCAN+rVV10": [0.21, 0.21, 10.6, 10.8, 10.9], "optB88-vdW": [0.19, 0.19, 10.8, 10.9, 11.0], "RPBE": [-0.11, 0.0, 13.0, 13.1, 13.1], "log10_prefactor": 12.6}]}]}, "competing_reactions": {"fastest_steps_of_each_reactant_and_ligand": {"Rh(cod)(Cp)*": [{"step": "Rh(cod)(Cp)* → Rh(cyclo[CCHCHCHCH])(cod)* + H*", "values": "as above"}, {"step": "Rh(cod)(Cp)* → Rh(cod)* + (Cp)*", "note": "Its top isn't a converged saddle, but is held where a learned potential's was.", "rev-vdW-DF2": [-2.05, 7.8, 8.6, 9.2], "r²SCAN+rVV10": [-2.19, 0.5, 7.6, 8.4, 9.0], "optB88-vdW": [-2.1, 0.4, 8.7, 9.3, 9.8], "RPBE": [-1.43, 0.6, 6.5, 7.5, 8.2], "log10_prefactor": 12.8}, {"step": "Rh(cod)(Cp)* → Rh(cyclo[CH2CH2CHCHCH2CHCHCH])(Cp)* + H*", "rev-vdW-DF2": [-1.56, 0.83, 5.7, 7.0, 8.0], "r²SCAN+rVV10": [-1.82, 0.88, 5.2, 6.6, 7.6], "optB88-vdW": [-1.47, 0.77, 6.3, 7.5, 8.4], "RPBE": [-0.27, 0.9, 5.0, 6.4, 7.5], "bonds_at_the_saddle": "C–H 1.56 Å", "log10_prefactor": 14.3}, {"step": "Rh(cod)(Cp)* → Rh(cod)Cp(g)", "rev-vdW-DF2": [1.54, 1.54, 1.6, 4.4, 6.3], "r²SCAN+rVV10": [1.93, 1.93, -2.5, 1.0, 3.5], "optB88-vdW": [1.51, 1.51, 2.0, 4.8, 6.6], "RPBE": [-0.18, 0.0, 13.0, 13.1, 13.1], "log10_prefactor": 18.0}], "NH3*": [{"step": "NH3* → NH3(g)", "rev-vdW-DF2": [1.14, 1.14, 4.3, 6.2, 7.5], "r²SCAN+rVV10": [1.26, 1.26, 3.0, 5.1, 6.5], "optB88-vdW": [1.13, 1.13, 4.4, 6.2, 7.5], "RPBE": [0.59, 0.59, 10.1, 11.0, 11.6], "log10_prefactor": 16.2}, {"step": "NH3* + NH* → 2 NH2*", "rev-vdW-DF2": [0.42, 1.15, 1.4, 3.3, 4.6], "r²SCAN+rVV10": [0.39, 1.19, 1.0, 2.9, 4.3], "optB88-vdW": [0.41, 1.15, 1.4, 3.3, 4.6], "RPBE": [0.48, 1.18, 1.1, 3.1, 4.4], "bonds_at_the_saddle": "N–H 1.21 Å, H–N 1.38 Å", "log10_prefactor": 13.4}, {"step": "NH3* + N* → NH2* + NH*", "rev-vdW-DF2": [0.05, 1.18, 1.1, 3.0, 4.3], "r²SCAN+rVV10": [0.06, 1.26, 0.1, 2.2, 3.7], "optB88-vdW": [0.04, 1.16, 1.2, 3.1, 4.4], "RPBE": [0.16, 1.21, 0.7, 2.6, 4.0], "bonds_at_the_saddle": "N–H 1.15 Å, N–H 1.61 Å", "log10_prefactor": 13.3}, {"step": "NH3* → NH2* + H*", "rev-vdW-DF2": [0.13, 1.37, -0.7, 1.6, 3.2], "r²SCAN+rVV10": [0.05, 1.38, -0.8, 1.5, 3.1], "optB88-vdW": [0.19, 1.42, -1.3, 1.1, 2.7], "RPBE": [0.29, 1.52, -2.3, 0.2, 2.0], "bonds_at_the_saddle": "N–H 1.43 Å", "log10_prefactor": 13.6}], "H2*": [{"step": "H2* → 2 H*", "values": "as above"}, {"step": "H2* → H2(g)", "values": "as above"}], "cod*": [{"step": "cod* → cyclo[CH2CH2CHCHCH2CHCHCH]* + H*", "rev-vdW-DF2": [-0.63, 0.23, 11.5, 11.7, 11.9], "r²SCAN+rVV10": [-0.7, 0.22, 11.5, 11.7, 11.9], "optB88-vdW": [-0.54, 0.31, 10.6, 11.0, 11.3], "RPBE": [-0.46, 0.35, 10.1, 10.6, 11.0], "bonds_at_the_saddle": "C–H 1.33 Å", "log10_prefactor": 13.7}, {"step": "cod* → cod(g)", "rev-vdW-DF2": [2.06, 2.06, -3.5, 0.4, 3.1], "r²SCAN+rVV10": [2.57, 2.57, -9.0, -4.1, -0.8], "optB88-vdW": [1.95, 1.95, -2.3, 1.3, 3.9], "RPBE": [-0.06, 0.0, 13.0, 13.1, 13.1], "log10_prefactor": 18.5}], "(Cp)*": [{"step": "(Cp)* → cyclo[CCHCHCHCH]* + H*", "rev-vdW-DF2": [0.69, 1.13, 2.8, 4.7, 6.0], "r²SCAN+rVV10": [0.66, 1.16, 2.6, 4.5, 5.9], "optB88-vdW": [0.74, 1.19, 2.3, 4.2, 5.6], "RPBE": [0.74, 1.19, 2.3, 4.2, 5.6], "bonds_at_the_saddle": "C–H 1.71 Å", "log10_prefactor": 14.7}, {"step": "(Cp)* → CHCHCHCHCH*", "rev-vdW-DF2": [0.36, 1.14, 1.6, 3.6, 5.0], "r²SCAN+rVV10": [0.31, 1.17, 1.3, 3.3, 4.8], "optB88-vdW": [0.44, 1.2, 0.9, 3.0, 4.5], "RPBE": [1.23, 0.6, 2.8, 4.3], "bonds_at_the_saddle": "C–C 1.99 Å", "log10_prefactor": 13.6}]}, "the_precursor_alone": {"about": "One dose and purge of the precursor on the clean face at 400 °C, in rev-vdW-DF2's simulation.", "gases_given_off_less_taken_up_per_nm2": {"H2(g)": 7.0, "Rh(cod)Cp(g)": -1.3}, "left_on_each_nm2": {"CCHCHC*": 4.2, "C*": 0.19}, "one_of_its_routes": "Rh(cod)Cp(g) → Rh(s) + 13/4 CCHCHC* + 21/4 H2(g)", "steps": [{"step": "Rh(cod)Cp(g) → Rh(cod)(Cp)*", "values": "as above"}, {"step": "Rh(cod)(Cp)* → Rh(cyclo[CCHCHCHCH])(cod)* + H*", "values": "as above"}, {"step": "Rh(cyclo[CCHCHCHCH])(cod)* → Rh(cod)* + cyclo[CCHCHCHCH]*", "values": "as above"}, {"step": "Rh(cod)* → Rh(cyclo[CH2CH2CHCHCH2CHCHCH])* + H*", "values": "as above"}, {"step": "Rh(cyclo[CH2CH2CHCHCH2CHCHCH])* → Rh* + cyclo[CH2CH2CHCHCH2CHCHCH]*", "values": "as above"}, {"step": "cyclo[CH2CH2CHCHCH2CHCHCH]* → cyclo[CH2CHCHCHCH2CHCHCH]* + H*", "values": "as above"}, {"step": "cyclo[CH2CHCHCHCH2CHCHCH]* → cyclo[CCHCH2CHCHCHCH2CH]* + H*", "values": "as above"}, {"step": "cyclo[CCHCH2CHCHCHCH2CH]* → cyclo[CCCH2CHCHCHCH2CH]* + H*", "values": "as above"}, {"step": "cyclo[CCCH2CHCHCHCH2CH]* → cyclo[CCCH2CHCHCCH2CH]* + H*", "values": "as above"}, {"step": "cyclo[CCCH2CHCHCCH2CH]* → cyclo[CCCH2CHCHCCHCH]* + H*", "values": "as above"}, {"step": "cyclo[CCCH2CHCHCCHCH]* → cyclo[CCCHCHCCHCHCH]* + H*", "values": "as above"}, {"step": "cyclo[CCCHCHCCHCHCH]* → CCHCHCHCCHCHC*", "values": "as above"}, {"step": "cyclo[CCHCHCHCH]* → CHCHCHCHC*", "values": "as above"}, {"step": "CHCHCHCHC* → CCHCHCHC* + H*", "values": "as above"}, {"step": "CCHCHCHC* → CHCHCHC* + C*", "times": "3/4", "rev-vdW-DF2": [0.58, 1.68, -4.7, -1.6, 0.5], "r²SCAN+rVV10": [0.44, 1.68, -4.7, -1.7, 0.5], "optB88-vdW": [0.71, 1.69, -4.8, -1.8, 0.4], "RPBE": [0.76, 1.72, -5.2, -2.0, 0.2], "bonds_at_the_saddle": "C–C 2.31 Å", "log10_prefactor": 13.1}, {"step": "Rh* → Rh(s)", "values": "as above"}, {"step": "CCHCHCHCCHCHC* → CHCHCHC* + CCHCHC*", "times": "5/4", "values": "as above"}, {"step": "CHCHCHC* → CCHCHC* + H*", "times": "2", "values": "as above"}, {"step": "C* + H* → CH*", "times": "1/2", "rev-vdW-DF2": [-0.28, 0.74, 5.5, 6.9, 7.8], "r²SCAN+rVV10": [-0.17, 0.82, 4.7, 6.2, 7.3], "optB88-vdW": [-0.35, 0.74, 5.5, 6.9, 7.9], "RPBE": [-0.37, 0.73, 5.6, 7.0, 8.0], "bonds_at_the_saddle": "C–H 1.61 Å", "log10_prefactor": 13.4}, {"step": "CH* + C* → CHC*", "times": "1/4", "rev-vdW-DF2": [0.45, 1.33, -1.1, 1.3, 3.1], "r²SCAN+rVV10": [0.57, 1.42, -2.1, 0.5, 2.4], "optB88-vdW": [0.45, 1.31, -1.0, 1.5, 3.2], "RPBE": [0.42, 1.3, -0.8, 1.6, 3.3], "bonds_at_the_saddle": "C–C 2.29 Å", "log10_prefactor": 13.0}, {"step": "CHC* + CH* → CHCHC*", "times": "1/4", "rev-vdW-DF2": [0.07, 1.21, 0.1, 2.3, 3.9], "r²SCAN+rVV10": [0.16, 1.35, -1.4, 1.2, 2.9], "optB88-vdW": [0.0, 1.17, 0.5, 2.7, 4.2], "RPBE": [0.01, 1.19, 0.3, 2.5, 4.1], "bonds_at_the_saddle": "C–C 2.00 Å", "log10_prefactor": 13.0}, {"step": "CCHCHCHC* + CHCHC* → CCHCHCHCCHCHC*", "times": "1/4", "rev-vdW-DF2": [-0.22, 1.1, 1.2, 3.2, 4.7], "r²SCAN+rVV10": [-0.16, 1.21, -0.1, 2.2, 3.8], "optB88-vdW": [-0.2, 1.08, 1.4, 3.4, 4.8], "RPBE": [-0.06, 1.16, 0.5, 2.7, 4.2], "bonds_at_the_saddle": "C–C 2.01 Å", "log10_prefactor": 12.9}, {"step": "2 H* → H2*, with no saddle by assumption", "times": "21/4", "values": "as above"}, {"step": "H2* → H2(g)", "times": "21/4", "values": "as above"}]}, "by_thermodynamics": {"about": "Each reactant's most favourable overall reaction by itself or with the film, whatever its rate, among the calculated solids and this network's gases, by rev-vdW-DF2's free energy at 300 °C.", "Rh(cod)Cp": {"reaction": "Rh(cod)Cp(g) → Rh(s) + 35/4 C(s) + 17/4 CH4(g)", "electronic energy, and free energy at 200, 300 and 400 °C with each gas at 1 bar, in eV": {"rev-vdW-DF2": [-5.31, -7.59, -8.02, -8.43], "r²SCAN+rVV10": [-5.47, -7.75, -8.17, -8.58], "optB88-vdW": [-5.5, -7.78, -8.2, -8.61], "RPBE": [-4.63, -6.91, -7.34, -7.74]}, "agreement": "The functionals agree on the sign at 300 °C, where they differ by up to 0.86 eV, or 11% of its mean size."}, "NH3": {"reaction": "NH3(g) → 3/2 H2(g) + 1/2 N2(g)", "electronic energy, and free energy at 200, 300 and 400 °C with each gas at 1 bar, in eV": {"rev-vdW-DF2": [0.84, -0.01, -0.12, -0.24], "r²SCAN+rVV10": [0.99, 0.14, 0.03, -0.09], "optB88-vdW": [0.77, -0.08, -0.19, -0.31], "RPBE": [0.8, -0.05, -0.16, -0.28]}, "agreement": "The functionals disagree on the sign at 300 °C, where they differ by up to 0.22 eV, or 176% of its mean size."}, "H2": "none"}, "decomposition_in_the_gas": {"method": "Single points in Gaussian bases in our DFT code, on PBE0-D3(BJ) structures, for the single steps that a search with the learned potential OrbMol-v2 found likeliest. Saddles have transition-state theory's rates, and bonds that break without one a ceiling, from rejoining at every collision. The rates are for 10 Pa of the vapour in 100 Pa of N2, and are forward ones alone, so less is lost where the products rejoin. Surfaces, chains and routes of several steps aren't counted, and can be far faster. Against 5 measured rates of silanes' and aluminium alkyls' eliminations at high pressure, the rates were off by a mean factor of 18.1 in ωB97M-V, 19.8 in PBE0-D3(BJ) and 86.0 in r²SCAN-D4. As free-energy barriers, in ωB97M-V, 8 differences between them of over 0.2 eV (0.68 on average) were 29% off, and 100% had the right sign. So ωB97M-V missed our pass mark (tenfold, with differences under 50% off and 85% right in sign). No transition metal's rate was checked, nor the slowing at low pressure. These rates aren't in the simulation.", "Rh(cod)Cp": {"fastest_at_400_°C": "Rh(cod)Cp → RhCp + cod", "doubts": ["A cyclic diene can pass its hydrogens to the metal and on to another ligand, or lose them as H2, in several steps, which the total lacks.", "Some of these results are doubtful; see the notes after them."], "log10 of a ceiling on the calculated channels' forward rate per second at 200, 300 and 400 °C": {"ωB97M-V": [-16.3, -9.9, -5.5], "PBE0-D3(BJ)": [-18.6, -11.9, -7.1], "r²SCAN-D4": [-21.1, -14.0, -8.9], "ωB97M(2)": [-23.5, -15.9, -10.6], "CCSD(T)": [-22.4, -15.0, -9.7]}, "notes_on_the_results": {"doubts": ["The fastest channel, Rh(cod)Cp → RhCp + cod, needs a change of spin, so its real rate may be lower by many powers of ten.", "ωB97M-V's energy of Rh(cod)Cp → RhCp + cod is 55 kJ/mol below CCSD(T)'s 396 (both electronic), so the main value is unsure."]}}, "NH3": {"fastest_at_400_°C": "NH3 → NH2 + H", "log10 of a ceiling on the calculated channels' forward rate per second at 200, 300 and 400 °C": {"ωB97M-V": [-38.2, -29.6, -23.6], "PBE0-D3(BJ)": [-36.8, -28.6, -22.7], "r²SCAN-D4": [-36.3, -28.1, -22.3], "ωB97M(2)": [-38.4, -29.8, -23.8], "CCSD(T)": [-37.9, -29.4, -23.5]}}, "H2": {"fastest_at_400_°C": "H2 → 2 H", "log10 of a ceiling on the calculated channels' forward rate per second at 200, 300 and 400 °C": {"ωB97M-V": [-39.8, -31.6, -25.8], "PBE0-D3(BJ)": [-38.0, -30.1, -24.5], "r²SCAN-D4": [-39.4, -31.3, -25.6], "ωB97M(2)": [-39.8, -31.6, -25.8], "CCSD(T)": [-40.2, -31.9, -26.1]}}}}, "simulated_growth": {"about": "Simulated every 25 °C. Growth is the metal's atoms a nm² in the last cycle, and counts from 0.15. It's unlimited, as in chemical vapour deposition, if it's over 30 or if a dose of the precursor by itself still deposits over a quarter as much after 200 to 1,900 s of it, on the shared steps, which lack any traps or routes that this cycle's add. That deposit may then still be changing, by tenfold or more. What one reactant deposits otherwise is named at about that share, and etching is a net loss of the metal. Such rates assume an endless supply of gas. Self-limited growth needn't be saturated, since the cycle may clear the residues that stop a reactant by itself. A window is where growth is self-limited, the metal's share of the deposit is within 9 at.% of the film's, the precursor doesn't go on depositing with its residues, and no foreign solid is named. One is named only if it's favoured at the end of every dose (in unlimited growth, of the precursor's), among the elements and the incomplete set of compounds, nearly all binary, that were calculated. The face also has to hold over one atom a nm² of each of its foreign elements, even if only in whole ligands, so a solid may be favoured within a window too. Of several, the one that gains most for each of its atoms is named, though another may be more stable. Where the cycles swing, and no solid passes that test in all of them, one that passes it in over half of them is named. Wherever growth passed those tests as self-limited, up to five cycles were also run with the precursor's dose 100 times as long, and likewise with that of any co-reactant with Al or Zn. The precursor's part of a deposit is its metal, and that co-reactant's is all the rest. Unless that part was then under 4.5 atoms a nm², or under 7.5 times the usual growth, whole runs followed with the dose 10 and 100 times as long, and one that swings gives its mean. A rise from one length to the next is steep if each usual dose's length adds over 0.15 atoms a nm², and over a quarter of the usual growth. Growth doesn't count as self-limited where that part passes 45 atoms a nm² (80 for the precursor on a metal, with a co-reactant of Si or B, or with one of Al or Zn where the precursor alone deposits under 0.15) with or after a steep rise, even if it then levels off. Where the hundredfold dose gave under 45, but over 13.5 and over 22.5 times the usual growth, a dose 1,000 times as long was run too, which counts only if its own rise is steep. All those runs start from the clean face, which a longer dose can poison sooner, so a rise can be missed. The amounts are given up to 400 °C, and not for the further runs. All four functionals put every checked deposition from a halide, a carbonyl or RuO4 too far uphill, by about half of its enthalpy's mean size, so a lack of growth, or etching, may be false even where they agree.", "doubt": "The precursor's carbon has no sink in the model's main runs, so any that stays shuts the face, and limits the growth by assumption. A lack of deposition by the precursor alone, or a window's upper end, is therefore no sign that it's stable. In the other limit, if its carbon can also become graphite with no barrier, which may be too easy, the precursor alone first goes on depositing at 375 °C in rev-vdW-DF2. Only bare C atoms and chains become graphite, so any other fragments can jam the face, and delay that by over 100 K. At 175 to 200 °C in r²SCAN+rVV10 the cycles don't settle, but swing, and their mean is given. Such swings need the model's uniform layer, and may not be real.", "rev-vdW-DF2": {"outcomes": {"50 to 100 °C": "no growth of Rh", "125 to 200 °C": "no growth of Rh, with solid C favoured", "225 to 275 °C": "self-limited growth, with solid C favoured", "300 to 650 °C": "self-limited growth"}, "°C": [100, 150, 200, 250, 300, 350, 400], "Rh in a cycle": [0, 0, 0.09, 0.61, 1.3, 1.4, 1.3], "Rh from the precursor alone, with no sink for its carbon": [0, 0, 0, 0, 0, 0, 0], "Rh from the precursor alone, if its residues can form solids, and its carbon graphite, with no barrier": [0, 0, 0, 0, 0, 0, 1.6], "where_the_layer_swings_from_cycle_to_cycle_so_that_the_last_ones'_mean_is_given": "175 °C", "C left in broken ligands by its first dose": [8.2, 8.2, 9.7, 18, 18, 18, 17], "at_200_°C_where_the_cycles_give_no_growth": {"left_on_each_nm2": {"CCHCHC*": 4.0, "N*": 1.4, "C*": 0.15, "CCHCHCHC*": 0.11}, "most_limiting_step": "CH3* + H* → CH4*, in the dose and purge of H2. Its barrier on the bare face is 0.67 eV. Made ten times faster both ways, it raises the growth a few cycles later from 0.09 to 0.31, the most of 32 tried that pile up no residue. Over the last 20 of 200 more cycles the mean growth is 0.45 with that haste, and 0.09 without."}}, "r²SCAN+rVV10": {"outcomes": {"50 to 150 °C": "no growth of Rh", "175 °C": "no growth of Rh, with solid C favoured", "200 °C": "no growth of Rh", "225 to 650 °C": "self-limited growth"}, "°C": [100, 150, 200, 250, 300, 350, 400], "Rh in a cycle": [0, 0.0074, 0.13, 1.2, 1.4, 1.4, 1.4], "Rh from the precursor alone, with no sink for its carbon": [0, 0, 0, 0, 0, 0, 0], "Rh from the precursor alone, if its residues can form solids, and its carbon graphite, with no barrier": [0, 0, 0, 0, 0, 0, 0.73], "where_the_layer_swings_from_cycle_to_cycle_so_that_the_last_ones'_mean_is_given": "175 to 200 °C", "C left in broken ligands by its first dose": [8.3, 8.7, 10, 18, 18, 18, 18], "at_200_°C_where_the_cycles_give_no_growth": {"left_on_each_nm2": {"CCHCHC*": 2.9, "N*": 0.77, "CCHCHCHC*": 0.71, "C*": 0.18}}}, "optB88-vdW": {"outcomes": {"50 to 100 °C": "no growth of Rh", "125 to 200 °C": "no growth of Rh, with solid C favoured", "225 to 300 °C": "self-limited growth, with solid C favoured", "325 to 650 °C": "self-limited growth"}, "°C": [100, 150, 200, 250, 300, 350, 400], "Rh in a cycle": [0, 0, 0.13, 0.65, 1.2, 1.4, 1.4], "Rh from the precursor alone, with no sink for its carbon": [0, 0, 0.023, 0, 0, 0, 0], "Rh from the precursor alone, if its residues can form solids, and its carbon graphite, with no barrier": [0, 0, 0.023, 0, 0, 0.0087, 0.7], "C left in broken ligands by its first dose": [8.4, 8.6, 9.2, 18, 18, 18, 18], "at_200_°C_where_the_cycles_give_no_growth": {"left_on_each_nm2": {"CCHCHC*": 3.2, "N*": 1.4, "CCHCHCHC*": 0.58, "C*": 0.074}, "most_limiting_step": "CHCHCHC* → CHCHC* + CH*, in the dose and purge of H2. Its barrier on the bare face is 0.94 eV. Made ten times faster both ways, it raises the growth a few cycles later from 0.13 to 0.22, the most of 32 tried that pile up no residue. Over the last 20 of 200 more cycles the mean growth is 0.22 with that haste, and 0.13 without."}}, "RPBE": {"outcomes": {"50 to 650 °C": "no growth of Rh"}, "°C": [100, 150, 200, 250, 300, 350, 400], "Rh in a cycle": [0, 0, 0, 0, 0, 0, 0], "Rh from the precursor alone, with no sink for its carbon": [0, 0, 0, 0, 0, 0, 0], "Rh from the precursor alone, if its residues can form solids, and its carbon graphite, with no barrier": [0, 0, 0, 0, 0, 0, 0], "C left in broken ligands by its first dose": [0, 0, 0, 0, 0, 0, 0], "at_400_°C_where_the_cycles_give_no_growth": {"left_on_each_nm2": {"N*": 1.5}, "most_limiting_step": "Rh(cod)(Cp)* → Rh(cyclo[CCHCHCHCH])(cod)* + H*, in the dose and purge of Rh(cod)Cp. Its barrier on the bare face is 0.65 eV. Made ten times faster both ways, it raises the growth a few cycles later from 6.8e-06 to 5.4e-05, the most of 44 tried that pile up no residue. Over the last 20 of 200 more cycles the mean growth is 5.7e-05 with that haste, and 6.8e-06 without."}}, "rev-vdW-DF2, if every adsorbate crowds every other": {"50 to 75 °C": "no growth of Rh", "100 to 250 °C": "no growth of Rh, with solid C favoured", "275 to 325 °C": "self-limited growth, with solid C favoured", "350 to 650 °C": "self-limited growth"}}, "one_simulated_cycle": {"about": "Cycle 4 of rev-vdW-DF2's simulation at 350 °C, on each nm². Only the largest amounts are given.", "doses": [{"dose": "Rh(cod)Cp", "gases_given_off_less_taken_up": {"H2(g)": 6.8, "Rh(cod)Cp(g)": -1.4}, "left_after_its_purge": {"CCHCHC*": 2.8, "CCHCHCHC*": 1.3, "N*": 1.3}}, {"dose": "NH3", "gases_given_off_less_taken_up": {"H2(g)": 8.9, "NH3(g)": -5.9, "N2(g)": 0.68, "HCN(g)": 0.14}, "left_after_its_purge": {"N*": 5.7, "CCHCHC*": 3.0, "CCHCHCHC*": 1.1}}, {"dose": "H2", "gases_given_off_less_taken_up": {"H2(g)": -36, "CH4(g)": 17, "NH3(g)": 4.4, "C2H4(g)": 0.38, "CpH(g)": 0.035, "HCN(g)": 0.0099}, "left_after_its_purge": {"N*": 1.3, "C*": 0.054}}]}, "simulated_window_up_to_400_°C": {"rev-vdW-DF2": "300 to 400 °C", "r²SCAN+rVV10": "225 to 400 °C", "optB88-vdW": "325 to 400 °C", "RPBE": "none", "agreement": "The functionals disagree on whether there is one.", "rev-vdW-DF2, if every adsorbate crowds every other": "350 to 400 °C", "what the precursor's own deposition leaves of each window if its carbon can also become graphite with no barrier": {"rev-vdW-DF2": "300 to 350 °C", "r²SCAN+rVV10": "225 to 375 °C", "optB88-vdW": "325 to 375 °C"}, "caveat": "Within rev-vdW-DF2's window, a long dose of the precursor by itself favours solid C. It might go on decomposing on that solid, which the model can't show, so a real window may end far lower.", "solids_within_a_cycle": "At 350 °C rev-vdW-DF2 favours solid C after Rh(cod)Cp, by 1.00 eV an atom; and C after NH3, by 0.87 eV an atom. The model keeps such atoms on top, for another dose to remove, so a real film may be less pure, or that solid.", "self-limited growth, without the window's other conditions": {"rev-vdW-DF2": "225 to 400 °C", "r²SCAN+rVV10": "225 to 400 °C", "optB88-vdW": "225 to 400 °C", "RPBE": "none"}}}